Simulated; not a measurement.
{"property": "capture of carriers at a defect's level", "host": "3C-SiC", "formula": "SiC", "space_group": "F-43m", "defect": "Co on a site of Si", "symbol": "Co_Si", "level": "(0/-1)", "method": "Every value is calculated by DFT, and not measured, in our plane-wave PAW DFT code. Each is under its method's name: the screened hybrid HSE06; DD-r²SCAN, which is r²SCAN with a share of 1/ε∞ = 0.153 of unscreened exact exchange; the middle-range hybrid HISS; or plain r²SCAN, whose gap is too narrow. The cell has 216 sites, on r²SCAN's lattice, with a shifted 2×2×2 k-mesh and smooth cutoffs centred on 390 eV (HSE06 and HISS) and 510 eV (DD-r²SCAN and r²SCAN). Each charge's start came from a search of many sites, shapes and spins in r²SCAN and HSE06. HSE06 relaxed those starts. To find two states that a downhill path joins, one charge's structure is then given the other charge and relaxed. Each method relaxed both states at those spins, and followed each along the line through the minima, with closed shells kept unpolarised. Lower electronic states were searched for at both minima's structures, and not at the other points. The points take a looser SCF tolerance than the default, which moved a test's energy by under 0.2 meV. Where the carrier leaves its orbital on the defect, the difference of the two curves is extended as a straight line. Levels have Kumagai and Oba's correction (Phys. Rev. B 89, 195205), and count from that method's own band edges. The ions beyond the cell are added, as a second vibration that a point charge displaces, to the relaxation energies, Huang–Rhys factors, light, barriers and cross-sections. Cross-sections follow Alkauskas, Yan and Van de Walle (Phys. Rev. B 90, 075202), on each method's anharmonic curves. All take HSE06's electron–phonon coupling with the bands within 26 meV of the edge, uncorrected for the cell's charge, and a point charge's Sommerfeld factor at HSE06's harmonic mean mass. That analysis is by our own code. There is no spin–orbit coupling, dispersion term, vibrational entropy or narrowing of the gap by vibrations.", "lab_check": {"result": "This kind missed most of the marks that were set before it was compared with measurements. Only its levels passed. The figures are HSE06's, mostly for Si, Ge and GaN, and no gate oxide or silicon nitride was checked.", "levels": "Passed in HSE06 and DD-r²SCAN, and missed in the other two. 55 of 57 were found, and missed by 0.13 eV on average (10% of the gap), and by up to 0.67. DD-r²SCAN's missed by 0.13, HISS's by 0.18 and r²SCAN's by 0.28. Differences within a host missed by 0.14 eV, which is 90% of their mean size, though those over 0.2 eV had the right sign in 93% of pairs. The only three in oxides (Ga₂O₃ and ZnO) were all about 0.4 eV too shallow (34 to 71% of their depth). HSE06's gaps of GaN and AlN are 8% too narrow, and the other hybrids' 5 to 16% too wide. Oxides' gaps may be further off.", "relaxation_energies": "Missed. 20 were too large by 0.17 eV on average (53% of the measured mean), as an offset and not a factor, and the other hybrids' were larger still. In GaN about 0.07 eV of that comes from how the measured ones are defined. Changes within a host were good to 28%, and those over 0.1 eV had the right sign in 96% of pairs. Ten phonon energies were 37% too low, largely as they leave out the ions beyond the cell.", "light": "Missed. All 16 energies were too low, by 0.45 eV on average (17%; DD-r²SCAN's missed by 12% and HISS's by 11%) and by up to 1.3 in ZnO, though changes over 0.2 eV within a host all had the right sign. Ten widths in GaN were within 11% on average, but their order was unreliable.", "cross_sections": "Missed badly. 30 of 44 got a value. The 16 that release under three times their relaxation energy were off by a median factor of 10, and by up to 10⁵. The other 14 were off by a median factor of about 6,000, and by up to 10¹⁰ or more, nearly all too low, as were all 7 at attractive centres.", "barriers": "Missed. The cross-sections' own had a value for only 11, which missed by 0.02 eV on average, or as much as their size. Of the 16 classical barriers on the curves, 8 were under 0.1 eV, and the rest were 0.12 to 2.3 eV. So a high barrier or a small cross-section here doesn't show that the real capture is slow."}, "known_error": "A random sample, of 69 levels of 25 defects, was repeated in HSE06 in a cell about twice as large, at one k-point. In gaps over 2 eV the levels moved by 0.3% of the gap on average, the relaxation energies by 1.5% of their mean and the barriers by 5% of theirs. In narrower gaps those were 1.3%, 7% and 27%, the last mostly in a few cases. Cross-sections typically moved under twofold, but at worst by over 10⁵ (in Ge). By the later, fuller set of those repeats, about one in nine distances between the minima, and one in seven Huang–Rhys factors, moved by 10% or more. Searching 26 crossings in all coordinates changed their barriers by about 20% of their mean, and lowered 5 by over 0.1 eV. In a small cell, VASP's HSE06 repeated 172 sums of the two relaxation energies to 0.3% of their mean in the wider gaps, and to 0.5% in the narrower. In one more it ended in another electronic state, and was 55% higher. A barrier that rests on an extended curve is rough. Searching 47 defects again, with three times the random moves, found a state that was over 0.1 eV lower at 5 of their 154 stable charges (3%), all in oxides.", "definitions": "Q is the mass-weighted distance along the straight line from the higher charge's minimum (x = 0) to the lower's (x = 1). A charge's relaxation energy is its energy at the other's structure above its own minimum. Its phonon energy is from the cell's curvature along Q about that minimum, and its Huang–Rhys factor counts the phonons in its relaxation. A barrier on the curves is the least classical energy at which the two states meet, with the carrier at its band's edge. Tunnelling or a crossing off the line can make a real activation energy far lower, and a repulsive centre's field adds to it. Marcus's is (released − λ)²/4λ, for the mean relaxation energy λ, where the two are within twofold. A capture is inverted if it releases more than the final charge's relaxation energy. Light's energies are vertical ones, between the level and that band's edge. They're given where they lie in the gap and both charges keep the carrier on the defect, and don't show that it glows. A width is at half height, for a Gaussian. It takes one vibration along the line for all those in the cell, and so is narrower than they would give wherever soft and stiff ones both take part. A cross-section is for direct capture by many phonons alone, into one final structure, and is the coefficient over √(3kT/m), with the density-of-states mass. It leaves out capture through excited or hydrogen-like states, other vibrations, Auger capture and light, so a real one can be far larger. The carrier is taken to be in its band, though many oxides trap holes by themselves. A host's atom between the sites, with an empty site beside it, has sometimes just swung aside by about 1 Å, with its bonds whole. A small v is a vacancy.", "notes_with_values_in_HSE06_unless_they_name_another_method": ["Some of these results are doubtful; see the notes after them."], "band_gap_eV": {"HSE06": 2.23, "DD-r²SCAN": 2.6, "HISS": 2.75, "r²SCAN": 1.72}, "level_above_valence_band_eV": {"HSE06": 0.94, "DD-r²SCAN": 1.09, "HISS": 1.08, "r²SCAN": 0.91}, "distance_between_the_minima_u½Å": {"HSE06": 0.78, "DD-r²SCAN": 0.8, "HISS": 0.78, "r²SCAN": 0.97}, "longest_move_of_an_atom_Å": {"HSE06": 0.06, "DD-r²SCAN": 0.07, "HISS": 0.06, "r²SCAN": 0.07}, "part_of_each_relaxation_energy_from_ions_beyond_the_cell_eV": 0.08, "states": [{"charge": 0, "net_spin_μB": 3, "structure_in_HSE06": "One Co lies on a 4-fold site of Si, with 4 C at 1.94 to 1.99 Å.", "relaxation_energy_eV": {"HSE06": 0.27, "DD-r²SCAN": 0.29, "HISS": 0.3, "r²SCAN": 0.27}, "phonon_energy_meV": {"HSE06": 53, "DD-r²SCAN": 53, "HISS": 57, "r²SCAN": 47}, "Huang_Rhys_factor": {"HSE06": 4.3, "DD-r²SCAN": 4.6, "HISS": 4.5, "r²SCAN": 4.7}}, {"charge": -1, "net_spin_μB": 4, "structure_in_HSE06": "One Co lies on a 4-fold site of Si, with 4 C at 1.99 Å.", "relaxation_energy_eV": {"HSE06": 0.29, "DD-r²SCAN": 0.33, "HISS": 0.32, "r²SCAN": 0.37}, "phonon_energy_meV": {"HSE06": 58, "DD-r²SCAN": 58, "HISS": 60, "r²SCAN": 51}, "Huang_Rhys_factor": {"HSE06": 4.2, "DD-r²SCAN": 4.9, "HISS": 4.6, "r²SCAN": 6.3}}], "electron_capture": {"reaction": "Co_Si(0) + e⁻ → Co_Si(-1)", "centre": "neutral", "energy_released_eV": {"HSE06": 1.28, "DD-r²SCAN": 1.51, "HISS": 1.67, "r²SCAN": 0.82}, "barrier_rests_on_an_extended_curve_in": "r²SCAN", "Marcus's_barrier_eV": {"HSE06": 0.9, "DD-r²SCAN": 1.18, "HISS": 1.51, "r²SCAN": 0.19}, "emitted_light_eV": {"HSE06": 1.0, "DD-r²SCAN": 1.19, "HISS": 1.36, "r²SCAN": 0.45}, "its_width_at_0_K_eV": {"HSE06": 0.34, "DD-r²SCAN": 0.37, "HISS": 0.36}, "absorbed_light_that_frees_the_carrier_eV": {"HSE06": 1.56, "DD-r²SCAN": 1.8, "HISS": 1.97, "r²SCAN": 1.09}, "doubts_on_the_cross_section": "In HSE06 the capture releases over three times its relaxation energy, where one vibration gives far too little, and other routes usually take over.", "direct_multiphonon_cross_section_at_300_K_cm²": {"HSE06": 3.1e-21, "DD-r²SCAN": 5e-23, "HISS": 6.9e-24, "r²SCAN": 1.5e-17}, "its_range_among_the_hybrids_in_decades": 2.7, "in_HSE06": {"coupling_eV_per_u½Å": 0.0073, "coupling_taken_at": "Co_Si(-1)", "Sommerfeld_factor_at_300_K": 1.0, "coefficient_at_300_K_cm³_per_s": 6.5e-14, "cross_section_cm²": {"150 K": 2.2e-21, "450 K": 6.7e-21}, "its_activation_energy_near_300_K_eV": 0.03}}, "hole_capture": {"reaction": "Co_Si(-1) + h⁺ → Co_Si(0)", "centre": "attractive", "energy_released_eV": {"HSE06": 0.94, "DD-r²SCAN": 1.09, "HISS": 1.08, "r²SCAN": 0.91}, "barrier_rests_on_an_extended_curve_in": "HSE06, DD-r²SCAN, HISS and r²SCAN", "Marcus's_barrier_eV": {"HSE06": 0.39, "DD-r²SCAN": 0.49, "HISS": 0.49, "r²SCAN": 0.26}, "emitted_light_eV": {"HSE06": 0.67, "DD-r²SCAN": 0.8, "HISS": 0.78, "r²SCAN": 0.63}, "its_width_at_0_K_eV": {"HSE06": 0.29, "DD-r²SCAN": 0.31, "HISS": 0.33}, "absorbed_light_that_frees_the_carrier_eV": {"HSE06": 1.23, "DD-r²SCAN": 1.41, "HISS": 1.4, "r²SCAN": 1.28}, "doubts_on_the_cross_section": "In HSE06 the capture releases over three times its relaxation energy, where one vibration gives far too little, and other routes usually take over. An attractive centre often captures much faster through its hydrogen-like states.", "direct_multiphonon_cross_section_at_300_K_cm²": {"HSE06": 9.4e-17, "DD-r²SCAN": 1.8e-17, "HISS": 4.1e-17, "r²SCAN": 1.3e-15}, "its_range_among_the_hybrids_in_decades": 0.7, "in_HSE06": {"coupling_eV_per_u½Å": 0.035, "coupling_taken_at": "Co_Si(0)", "Sommerfeld_factor_at_300_K": 11.0, "coefficient_at_300_K_cm³_per_s": 8.4e-10, "cross_section_cm²": {"150 K": 1.4e-16, "450 K": 1e-16}, "its_activation_energy_near_300_K_eV": 0.0}}, "agreement_between_methods": {"the_level_lies": {"in the gap's lower half": "HSE06, DD-r²SCAN and HISS", "in the gap's upper half": "r²SCAN"}, "the_lower_barrier_on_the_curves_is": {"the hole's": "HSE06, DD-r²SCAN and HISS", "the electron's": "r²SCAN"}, "the_electron's_capture_is": {"inverted": "HSE06, DD-r²SCAN, HISS and r²SCAN"}, "the_hole's_capture_is": {"inverted": "HSE06, DD-r²SCAN, HISS and r²SCAN"}, "range_of_λ_among_the_hybrids_as_percent_of_its_mean": 9}, "atoms_in_HSE06": {"orbital_that_takes_the_carrier": "By Löwdin's projections at x = 0.5 and one k-point, which can make like atoms differ, it has 40% on C4 (mostly p), 13% on Co1 (mostly d), 7% on C2 (mostly p) and 6% on C1 (mostly p), and 6% on the half of the atoms that is furthest from the defect.", "bonds_and_near_distances_that_change_most_Å_from_0_to_-1": ["C4–Si3 1.903 → 1.845", "C1–Si1 1.899 → 1.845", "C1–Co1 1.944 → 1.989", "Si5–C4 1.884 → 1.845", "Si4–C4 1.885 → 1.853", "Si2–C3 1.874 → 1.845"], "columns": "atom | place at x = 0, in Å from the defect's middle | move to x = 1, in Å | moments at x = 0 and 1, in μB | Bader charges likewise", "nearest_atoms": ["Co1 | 0.00 0.00 0.00 | 0.00 -0.02 0.02 | 2.45 2.79 | 1.00 1.05", "C1 | -1.18 1.09 -1.09 | 0.04 0.03 -0.04 | 0.11 0.14 | -2.45 -2.58", "C2 | 1.14 1.09 1.17 | 0.00 0.03 0.01 | 0.14 0.14 | -2.50 -2.58", "C3 | 1.14 -1.17 -1.09 | 0.00 0.01 -0.04 | 0.14 0.14 | -2.50 -2.58", "C4 | -1.15 -1.14 1.14 | 0.01 -0.02 0.04 | -0.15 0.14 | -2.25 -2.58", "Si1 | 0.00 2.14 -2.14 | -0.01 0.01 -0.01 | 0.02 0.03 | 2.83 2.86", "Si2 | 2.18 -0.03 -2.15 | -0.01 0.00 -0.01 | 0.02 0.03 | 2.85 2.86", "Si3 | 0.03 -2.20 2.20 | -0.04 0.00 0.01 | 0.00 0.03 | 2.84 2.86", "Si4 | -2.19 -2.21 -0.01 | 0.02 0.01 0.04 | 0.00 0.03 | 2.85 2.85", "Si5 | -2.20 0.01 2.21 | 0.01 -0.04 0.00 | 0.00 0.03 | 2.85 2.86"]}, "curves_in_HSE06": {"columns": "x | Q in u½Å | the cell's energy in eV above its own minimum, of Co_Si(0) | of Co_Si(-1). Brackets mark a point that the curve leaves out, as one charge's electrons are changing their state there or before it, and a dash one that wasn't obtained.", "points": ["-3.61 | -2.81 | 2.590 | 4.325", "-2.63 | -2.04 | 1.393 | 2.732", "-1.71 | -1.33 | 0.596 | 1.539", "-0.83 | -0.64 | 0.141 | 0.699", "0.00 | 0.00 | 0.000 | 0.205", "0.25 | 0.19 | 0.013 | 0.116", "0.50 | 0.39 | 0.051 | 0.059", "0.75 | 0.58 | 0.114 | 0.015", "1.00 | 0.78 | 0.193 | 0.000", "1.77 | 1.38 | (0.454) | 0.145", "2.55 | 1.98 | – | 0.609", "3.33 | 2.59 | – | 1.409", "4.13 | 3.22 | – | 2.611"]}, "host_crystal": {"primitive_cell_Å": ["2.1783 -2.1783 0.0000", "-2.1783 0.0000 -2.1783", "2.1783 2.1783 0.0000"], "supercell_matrix": [[-3, 0, 3], [-3, 0, -3], [-3, -6, -3]], "nearest_image_Å": 13.1, "means_over_directions_in_r²SCAN": {"optical_permittivity": 6.55, "static_permittivity": 9.86, "mean_longitudinal_optical_phonon_meV": 121}, "masses_of_one_band_and_valley_in_HSE06": {"electron": {"density_of_states": 0.32, "harmonic_mean": 0.28}, "hole": {"density_of_states": 1.7, "harmonic_mean": 0.46}}}, "notes_on_the_results": {"notes_with_values_in_HSE06_unless_they_name_another_method": ["This Co_Si(0) lies 0.33 eV above the lowest that was found at that charge, which has a net spin of 1 μB against this one's 3. The level between the two charges' lowest states is at 1.27 eV from the valence band's edge.", "At its own structure Co_Si(0) has a lower electronic state than the one whose values are given: by 0.40 eV in r²SCAN (net spin 1 μB).", "At the other charge's structure Co_Si(0) has a lower electronic state than the one whose values are given: by 0.41 eV in r²SCAN (net spin 1 μB).", "In the search for starts Co_Si(-1) had another spin within 0.1 eV, so its spin is undecided.", "At the other charge's structure Co_Si(-1) has a lower electronic state than the one whose values are given: by 0.26 eV in r²SCAN (net spin 2 μB).", "One carrier changes the net spin by only 1 μB, so no single capture joins the two charges' lowest states.", "In r²SCAN the carrier changes its orbital on the defect between the minima. The curves keep to one orbital, so barriers beyond that change are less sure."]}, "run_times": ["HSE06 relaxation and search for lower electronic states in our DFT code, 4 runs (216 atoms): 83 to 201 s each on one H100.", "HSE06 in our DFT code: both charges' relaxations, the points of both curves, and the searches for lower electronic states (216 atoms): 908 s on one H100.", "HSE06 relaxation of the perfect supercell, and band edges in the primitive cell, in our DFT code (216 atoms): 14 s on one H200.", "HSE06 electron–phonon couplings with the band edges in our DFT code (216 atoms): 353 s on one H100.", "DD-r²SCAN in our DFT code: both charges' relaxations, the points of both curves, and the searches for lower electronic states (216 atoms): 1,551 s on one H100.", "DD-r²SCAN relaxation of the perfect supercell, and band edges in the primitive cell, in our DFT code (216 atoms): 21 s on one H100.", "HISS in our DFT code: both charges' relaxations, the points of both curves, and the searches for lower electronic states (216 atoms): 847 s on one H100.", "HISS relaxation of the perfect supercell, and band edges in the primitive cell, in our DFT code (216 atoms): 27 s on one H200.", "r²SCAN in our DFT code: both charges' relaxations, the points of both curves, and the searches for lower electronic states (216 atoms): 2,853 s on 32 vCPUs (AMD EPYC).", "r²SCAN relaxation of the perfect supercell, and band edges in the primitive cell, in our DFT code (216 atoms): 54 s on 32 vCPUs (AMD EPYC 9755)."]}